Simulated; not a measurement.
{"formula": "IrF4", "space_group": "Fdd2", "property": "infrared spectrum", "method": {"name": "r²SCAN, from the harmonic vibrations at Γ and the Born charges, with those charges from Berry phases, and with the electronic permittivity in HSE06", "program": "dft", "known_error": "In our tests of r²SCAN on 200 measured infrared and Raman lines of 41 crystals, half of the frequencies were within 1.6% and nine in ten within 7%, soft ones worst, but no intensity was compared with a measurement; none of those tests was on a magnet."}, "notes": ["In our tests HSE06's electronic permittivity was 5% below the measured one in MnO, and 7 to 25% below PBEsol+U's in four oxides.", "By symmetry, the optical modes are 7A2, seen in Raman spectra alone; and 6A1 + 7B1 + 7B2, seen in both Raman and infrared spectra.", "The lines are at their harmonic, transverse frequencies. Stability away from Γ wasn't calculated. Intensities are areas, averaged over directions and for a mole of the formula as it's written. A relative one has the largest as 100, and is null where symmetry forbids the line. Brackets give the direction of the field that is absorbed. Only the main shares of the kinetic energy are given. A line with no motion named may still stretch bonds.", "The remaining notes are on the crystal's structure and ground state.", "The ground state's two gaps alone don't show whether spin–orbit coupling has inverted the bands.", "With spin–orbit coupling a gap in r²SCAN is usually too narrow, unless the bands are inverted, so it needn't be nearer the real one than the gap without.", "The magnetic orders were compared without spin–orbit coupling, which is strong on Ir, and can change which is lowest.", "r²SCAN can choose the wrong magnetic order, or give one to a crystal that really has none."], "caution": "Some of these results are doubtful; see the notes after them.", "structure": {"cell": {"a": 9.235, "b": 9.684, "c": 5.727}, "sites": [["Ir", "8a", 0, 0, 0], ["F", "16b", 0.1246, 0.1688, 0.9963], ["F", "16b", 0.1232, 0.4196, 0.7175]], "relaxed_in": "r²SCAN", "starting_structure": "a calculated one from the Materials Project"}, "values": {"infrared_active_lines": 20, "strongest_line_cm-1": 518, "its_intensity_km_per_mol": 374, "total_intensity_km_per_mol": 1116, "highest_polar_longitudinal_frequency_cm-1": 713, "lines": [{"frequency_cm-1": 114, "symmetry": "B2 (∥ b)", "relative_intensity": 0, "raman_active": true, "kinetic_energy": "F 66%, Ir 34%"}, {"frequency_cm-1": 119, "symmetry": "A1 (∥ c)", "relative_intensity": 0, "raman_active": true, "kinetic_energy": "F 99%"}, {"frequency_cm-1": 127, "symmetry": "B1 (∥ a)", "relative_intensity": 0, "raman_active": true, "kinetic_energy": "F 58%, Ir 42%"}, {"frequency_cm-1": 136, "symmetry": "B1 (∥ a)", "relative_intensity": 4, "raman_active": true, "kinetic_energy": "F 91%"}, {"frequency_cm-1": 139, "symmetry": "A2", "relative_intensity": null, "raman_active": true, "kinetic_energy": "Ir 82%, F 18%"}, {"frequency_cm-1": 160, "symmetry": "B2 (∥ b)", "relative_intensity": 0, "raman_active": true, "kinetic_energy": "F 85%"}, {"frequency_cm-1": 188, "symmetry": "A1 (∥ c)", "relative_intensity": 3, "raman_active": true, "kinetic_energy": "F 93%"}, {"frequency_cm-1": 193, "symmetry": "A2", "relative_intensity": null, "raman_active": true, "kinetic_energy": "F 100%"}, {"frequency_cm-1": 201, "symmetry": "B2 (∥ b)", "relative_intensity": 6, "raman_active": true, "kinetic_energy": "F 65%, Ir 35%"}, {"frequency_cm-1": 213, "symmetry": "A1 (∥ c)", "relative_intensity": 0, "raman_active": true, "kinetic_energy": "F 100%"}, {"frequency_cm-1": 230, "symmetry": "A2", "relative_intensity": null, "raman_active": true, "kinetic_energy": "F 99%"}, {"frequency_cm-1": 248, "symmetry": "B1 (∥ a)", "relative_intensity": 0, "raman_active": true, "kinetic_energy": "F 89%"}, {"frequency_cm-1": 252, "symmetry": "B2 (∥ b)", "relative_intensity": 0, "raman_active": true, "kinetic_energy": "F 89%"}, {"frequency_cm-1": 264, "symmetry": "A2", "relative_intensity": null, "raman_active": true, "kinetic_energy": "F 94%"}, {"frequency_cm-1": 280, "symmetry": "B1 (∥ a)", "relative_intensity": 0, "raman_active": true, "kinetic_energy": "F 61%, Ir 39%"}, {"frequency_cm-1": 371, "symmetry": "B1 (∥ a)", "relative_intensity": 0, "raman_active": true, "kinetic_energy": "F 93%"}, {"frequency_cm-1": 392, "symmetry": "B2 (∥ b)", "relative_intensity": 2, "raman_active": true, "kinetic_energy": "F 89%"}, {"frequency_cm-1": 395, "symmetry": "A2", "relative_intensity": null, "raman_active": true, "kinetic_energy": "F 98%"}, {"frequency_cm-1": 406, "symmetry": "A1 (∥ c)", "relative_intensity": 14, "raman_active": true, "kinetic_energy": "F 90%"}, {"frequency_cm-1": 512, "symmetry": "B1 (∥ a)", "relative_intensity": 69, "raman_active": true, "kinetic_energy": "F 91%", "motion": "stretches Ir–F"}, {"frequency_cm-1": 518, "symmetry": "B2 (∥ b)", "relative_intensity": 100, "raman_active": true, "kinetic_energy": "F 87%", "motion": "stretches Ir–F"}, {"frequency_cm-1": 554, "symmetry": "A2", "relative_intensity": null, "raman_active": true, "kinetic_energy": "F 97%", "motion": "stretches Ir–F"}, {"frequency_cm-1": 564, "symmetry": "A1 (∥ c)", "relative_intensity": 13, "raman_active": true, "kinetic_energy": "F 97%", "motion": "stretches Ir–F"}, {"frequency_cm-1": 652, "symmetry": "A2", "relative_intensity": null, "raman_active": true, "kinetic_energy": "F 93%", "motion": "stretches Ir–F"}, {"frequency_cm-1": 666, "symmetry": "B2 (∥ b)", "relative_intensity": 14, "raman_active": true, "kinetic_energy": "F 89%", "motion": "stretches Ir–F"}, {"frequency_cm-1": 670, "symmetry": "B1 (∥ a)", "relative_intensity": 38, "raman_active": true, "kinetic_energy": "F 90%", "motion": "stretches Ir–F"}, {"frequency_cm-1": 683, "symmetry": "A1 (∥ c)", "relative_intensity": 32, "raman_active": true, "kinetic_energy": "F 92%", "motion": "stretches Ir–F"}]}, "ground_state": {"method": "r²SCAN", "program": "dft", "energy_above_hull_meV_per_atom": 0, "magnetic_order": "ferromagnetic"}, "notes_on_the_results": {"notes": ["The Born charges, as means over directions and each element's atoms, are 3.53 for Ir and −0.88 for F.", "Spin–orbit coupling may invert the bands, and these values, which leave it out, could then be far off.", "The remaining notes are on the crystal's structure and ground state.", "Without a U, the gap in r²SCAN of a compound with moments on an open d shell can be several times too narrow."]}, "run_times": {"this_property": ["r²SCAN finite-difference Γ-point phonons with their ground state (10 atoms, 7×7×7 k-mesh, spin-polarised): 4.0 min on 16 vCPUs (AMD EPYC).", "r²SCAN single point with Berry-phase polarisation (10 atoms, 7×7×7 k-mesh, spin-polarised): 54 s on 4 vCPUs (AMD EPYC).", "r²SCAN single point with Berry-phase polarisation, 15 runs (10 atoms, 7×7×7 k-mesh, spin-polarised): 39 to 54 s each on 16 vCPUs (AMD EPYC), summing to 12 min.", "HSE06 single point (10 atoms, 4×4×4 k-mesh, spin-polarised): 40 s on 16 vCPUs (AMD EPYC).", "HSE06 DFPT permittivity and Born charges with their ground state (10 atoms, 4×4×4 k-mesh, spin-polarised): 8.4 min on 32 vCPUs (AMD EPYC).", "Together these used 9.0 vCPU-hours."]}}